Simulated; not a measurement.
{"formula": "Zr2FePd", "space_group": "P4/mmm", "property": "magnetic ground state among collinear orders", "method": {"name": "r²SCAN", "program": "dft", "known_error": "On metals of V to Ni other than oxides and halides in our tests, it told rightly whether a magnet has a net moment or is an antiferromagnet in 82 of 96, made strong magnets' net moments 14% too large on average, and gave moments to 13 of 22 that have no magnetic order. Its competing phases and elements may have used any of our builds. Put on one zero, their energies agreed within 0.13 meV per atom in nine of ten, but about one magnetic run in fifty ended in another state."}, "notes": ["The moments are spins alone, and a site's is that within a sphere whose radius is about 0.4 of its atom's shortest bond.", "r²SCAN puts the magnetic metals Cr, Fe and Co too low in energy beside many of their compounds, so one that has been made can seem unstable, most of all where that element is among its competing phases.", "Plain r²SCAN's moments in the antiferromagnetic metals that we tested were about right where the measured ones are large, but 1 to 2 μB too high where those are about 2 μB or less. Plain r²SCAN also gives moments, small or large, to many metals that have no magnetic order."], "caution": "Some of these results are doubtful; see the notes after them.", "structure": {"cell": {"a": 3.249, "c": 6.675}, "sites": [["Zr", "2g", 0, 0, 0.2345], ["Fe", "1c", 0.5, 0.5, 0], ["Pd", "1d", 0.5, 0.5, 0.5]], "relaxed_in": "r²SCAN", "starting_structure": "a calculated one from the Alexandria database"}, "values": {"magnetic_order": "antiferromagnetic", "kind_of_order_is_decided_in_this_method": true, "net_moment_μB_per_formula_unit": 0.0, "site_moments_μB": {"Zr": [0.35, -0.35], "Fe": [2.02, -2.02]}, "list_of_orders": [{"order": "the ground state's order (spins opposed in none of the Fe–Fe pairs at 3.27 Å, none at 4.62 Å, none at 6.54 Å and all at 6.58 Å)", "energy_meV_per_magnetic_atom": -10.8}, {"order": "spins opposed in none of the Fe–Fe pairs at 3.27 Å, none at 4.62 Å, none at 6.54 Å and half at 6.58 Å", "energy_meV_per_magnetic_atom": -1.2}, {"order": "parallel spins", "energy_meV_per_magnetic_atom": 0}, {"order": "spins opposed in half of the Fe–Fe pairs at 3.27 Å, all at 4.62 Å, none at 6.54 Å and none at 6.58 Å", "energy_meV_per_magnetic_atom": 127}, {"order": "spins opposed in all of the Fe–Fe pairs at 3.27 Å, none at 4.62 Å, none at 6.54 Å and all at 6.58 Å", "energy_meV_per_magnetic_atom": 219}]}, "ground_state": {"method": "r²SCAN", "program": "dft", "energy_above_hull_meV_per_atom": 61}, "notes_on_the_results": {"notes": ["By their coarse meshes of k-points, the list's energies can be several meV off.", "Spins are parallel out to 6.50 Å, and opposed in all of the Fe–Fe pairs at 6.67 Å and in none at 7.27 Å. The spins form alternating (001) layers, 6.7 Å apart.", "This is the lowest state found from 13 collinear starts. The list's distances and energies, per Fe, are from rougher runs with fewer k-points, on the structure relaxed from parallel spins. With the two compared states relaxed and with the full k-points, this state lies 20 meV per Fe below parallel spins. The list leaves out further states, from +129 up."]}}